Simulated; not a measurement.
{"formula": "Ba2MgMoO6", "space_group": "Fm-3m", "property": "point defect", "of": {"defect": "N on O's site"}, "method": {"name": "DD-RSH-CAM supercell at one k-point, with the atoms held where r²SCAN left them after a search in PBEsol, and corrected for its size", "program": "VASP 6.6.1, with our DFT code for the band gap and the permittivities, and pydefect 0.10.1 for the correction", "known_error": "Four deep acceptors' levels were 0.4 to 1.2 eV deeper than measured."}, "notes": ["VASP then ran DD-RSH-CAM on six of the defect's structures and on the perfect cell, with the atoms held. Those are the states that were stable in r²SCAN or might become so, and the hybrid hasn't tested any other charge. The valence-band top is the perfect cell's highest level, moved by r²SCAN's step from its k-point to the true top, and the gap of 4.5 eV is DD-RSH-CAM's by our DFT code. DD-RSH-CAM's share of exact exchange falls from 100% at short range to 22% at long range, which is the inverse of the crystal's electronic permittivity, and is half way between at 0.3 Å. Where a band edge is made of d levels whose shell isn't full, DD-RSH-CAM's gap can be far too wide: by 1 to 3 eV in the monoxides from MnO to NiO (Liu et al., 2020, J. Phys.: Condens. Matter 32, 015502). In our tests it is 0.7 eV too wide in TiO₂, whose shell is empty, and in LiCoO₂, whose cobalt has no moment, it is 6.5 eV where HSE06 gives 4.2.", "The remaining notes are on the crystal's structure and ground state.", "The gap in r²SCAN is typically 20 to 30% too narrow, by our tests."], "caution": "Some of these results are doubtful; see the notes after them.", "structure": {"cell": {"a": 8.098}, "sites": [["Ba", "8c", 0.25, 0.25, 0.25], ["Mg", "4a", 0, 0, 0], ["Mo", "4b", 0.5, 0.5, 0.5], ["O", "24e", 0.2618, 0, 0]], "relaxed_in": "r²SCAN", "starting_structure": "a calculated one from the Materials Cloud three-dimensional crystals database, as copied in the data set Massive Atomic Diversity"}, "values": {"host_band_gap_eV": 4.49, "stable_charges": [3, 2, -1], "further_charges_may_be_stable": true, "transition_levels": [{"charges": "+3/+2", "above_valence_band_eV": 1.53, "below_conduction_band_eV": 2.96}, {"charges": "+2/-1", "above_valence_band_eV": 2.35, "below_conduction_band_eV": 2.14}]}, "ground_state": {"method": "r²SCAN", "program": "our DFT code", "energy_above_hull_meV_per_atom": 0, "magnetic_order": "none"}, "notes_on_the_results": {"notes": ["Charges from +3 to −1 were calculated, in a supercell of 60 atoms whose images lie 9.9 Å apart. There, at one mean-value k-point, away from Γ, VASP relaxed 17 defect structures with PBEsol, and then, with r²SCAN, the best at each charge that the defect held. A relaxation stops, often at its first step in the second functional, once it is predicted to gain under 4 meV more in the first or 8 meV in the second, and that gain is counted. One that runs out of steps may have up to 50 meV left. The size correction (after Kumagai and Oba) uses a static permittivity of 23.", "As the Fermi level rises through the gap, the defect's charge goes from +3 to +2, then −1. (+3/+2) lies 1.53 eV above the valence-band top and 2.96 eV below the conduction-band bottom. (+2/−1) lies 2.35 eV above the valence-band top and 2.14 eV below the conduction-band bottom. It takes more than one electron at once (negative U), and there the charge +1 lies 0.11 eV higher and 0 lies 0.13 eV higher.", "Counting from the valence-band top, the study from r²SCAN's energies, in HSE06's gap of 3.5 eV, has (+3/+2) at 0.60 eV; (+2/+1) at 1.45 eV; (+1/0) at 1.47 eV; (0/−1) at 1.48 eV. That puts (+3/+2) 2.85 eV, (+2/+1) 2.00 eV, (+1/0) 1.98 eV and (0/−1) 1.98 eV below HSE06's conduction-band bottom.", "At a charge of −1, it has 1 Mo at 1.76 Å and 1 Mg at 2.16 Å, where O had 1 Mo at 1.93 Å and 1 Mg at 2.12 Å. At a charge of +2, with one unpaired electron and 55% of the atoms' spin on one N, it has 1 O at 1.35 Å and 1 Mo at 1.99 Å, where O had 1 Mo at 1.93 Å and 1 Mg at 2.12 Å (of which 1 Mg is now 3.36 Å away), and lies 1.5 Å off the site. At a charge of +3, it has 2 O at 1.37 to 1.57 Å and 1 Mo at 1.95 Å, where O had 1 Mo at 1.93 Å and 1 Mg at 2.12 Å (of which 1 Mg is now 3.49 Å away), and lies 1.5 Å off the site.", "At a charge of 0, DD-RSH-CAM leaves a force of 1.8 eV/Å, net of any in the perfect cell, on an atom of a localised state that misses being stable by 0.13 eV, so that state might gain up to some tenths of an eV by relaxing.", "No charge more positive than +3 was calculated, though it may reach one, so a level may be missing. Only the nearest neighbours are listed, so longer bonds may be left out.", "In the study in r²SCAN, the last hole at a charge of +3 is bound hardly more deeply, if at all, than one that traps itself in the perfect crystal, which gains 0.47 eV with its self-interaction avoided. So it may belong or pass to the host, and that charge may not be stable."]}, "run_times": {"this_property": ["Our DFT code, r²SCAN DFPT permittivity and Born charges with their ground state (10 atoms, 5×5×5 k-mesh, further k-points of its own for the field's response): 12 s on 4 vCPUs (AMD EPYC).", "Our DFT code, RPA@r²SCAN dielectric matrix at one q-point with its ground state (10 atoms, 4 k-points, 1,192 empty bands, 150 eV screening cutoff): 12 s on 16 vCPUs (Intel Xeon).", "Our DFT code, DD-RSH-CAM single point (10 atoms, 4×4×4 k-mesh): 18 s on 16 vCPUs (Intel Xeon).", "Our DFT code, r²SCAN single point (10 atoms, 4×4×4 k-mesh): 5 s on 4 vCPUs (AMD EPYC).", "Our DFT code, HSE06 single point (10 atoms, 4×4×4 k-mesh): 8 s on 16 vCPUs (AMD EPYC).", "Our DFT code, r²SCAN single point with band energies (10 atoms, 5×5×5 k-mesh, bands at 4 k-points): 6 s on 4 vCPUs (Intel Xeon).", "Our DFT code, r²SCAN DFPT Γ-point phonons, permittivity and Born charges with their ground state (10 atoms, 5×5×5 k-mesh, further k-points of its own for the field's response): 22 s on 16 vCPUs (Intel Xeon).", "pydefect, finite-size charge corrections, 32 runs: 2 to 3 s each on 4 vCPUs, summing to 73 s.", "Its runs, timed or not, include those on the perfect crystal, and the semilocal search for the defect's structures."]}}